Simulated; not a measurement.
{"formula": "Cu3(P2O7)2", "space_group": "P-1", "property": "orbital make-up of the electronic states", "method": {"name": "r²SCAN, with Löwdin's projections of the states", "program": "our DFT code", "known_error": "In our tests on 61 crystals, our DFT code and VASP agreed within 0.05 eV on a centre and 1 point on a share nine times in ten, but another choice of orbitals often changes a share by 10 to 60% of itself, and typically moves a centre by 0.1 eV, or by 0.3 for an early metal's d and 0.7 for a metal's p."}, "notes": ["Our DFT code projects the states on free atoms' orbitals, made orthogonal by Löwdin's method, and our own script averages over energy, so counts and shares are approximate.", "A shell's centre is the mean energy of the middle 80% of its filled states, over all its element's atoms, and its marks are the means around their 10% and 90% points. Its count includes its share of the bonds, so a formally empty shell has one too.", "What a shell has below the lowest energy that is counted, as in the 2s bands of N, O and F, is left out, so its count can be short.", "Energies are from the valence-band top, and states are counted down to −12 eV. A shell may have gaps between its marks, so its centre is a mean and needn't be a level. Weight in a distant band can pull a mark far out, and the centre too.", "The shares of the highest filled and the lowest empty state are means over any states that are degenerate with them. Those within 0.3 eV can differ, since a flatter band nearby can outweigh that state.", "The rest of the states lies in shells that aren't named, such as most elements' outer s, or in no orbital, as between the atoms. Most metals' empty p shells aren't projected on, so their neighbours' counts and shares take in part of that weight.", "The remaining notes are on the crystal's structure and ground state.", "r²SCAN can choose the wrong magnetic order, or give one to a crystal that really has none."], "caution": "The crystal's structure or ground state is in some doubt; see the notes after the results.", "values": {"filled_shells": {"Cu 3d": {"electrons_per_atom": 9.0, "centre_eV": -3.31, "lower_mark_eV": -6.0, "upper_mark_eV": -1.1}, "P 3p": {"electrons_per_atom": 1.1, "centre_eV": -5.98, "lower_mark_eV": -9.2, "upper_mark_eV": -2.5}, "O 2p": {"electrons_per_atom": 5.0, "centre_eV": -3.67, "lower_mark_eV": -7.6, "upper_mark_eV": -1.0}}, "shares_within_0.3_eV_of_the_valence_band_top_percent": {"Cu 3d": 66, "O 2p": 28, "the rest": 5}, "shares_within_0.3_eV_of_the_conduction_band_bottom_percent": {"Cu 3d": 49, "O 2p": 45, "P 3p": 1, "the rest": 4}, "shares_of_the_highest_filled_state_percent": {"Cu 3d": 63, "O 2p": 31, "the rest": 5}, "shares_of_the_lowest_empty_state_percent": {"Cu 3d": 50, "O 2p": 44, "P 3p": 1, "the rest": 5}}, "structure": {"cell": {"a": 4.674, "b": 7.245, "c": 7.913, "alpha": 65.19, "beta": 83.33, "gamma": 69.55}, "sites": [["Cu", "1a", 0, 0, 0], ["Cu", "2i", -0.0069, 0.1781, 0.5593], ["P", "2i", 0.3683, 0.1439, 0.2001], ["P", "2i", 0.3821, 0.4558, 0.3252], ["O", "2i", 0.2284, 0.7015, 0.2564], ["O", "2i", 0.2256, 0.0343, 0.3873], ["O", "2i", 0.2243, 0.1571, 0.0347], ["O", "2i", 0.3025, 0.3882, 0.1716], ["O", "2i", 0.2732, 0.611, 0.6584], ["O", "2i", 0.2614, 0.3341, 0.5087], ["O", "2i", 0.2812, 0.9606, 0.7873]], "relaxed_in": "r²SCAN", "starting_structure": "a calculated one from the Materials Project"}, "ground_state": {"method": "r²SCAN", "program": "our DFT code", "energy_above_hull_meV_per_atom": 51, "magnetic_order": "antiferromagnetic"}, "notes_on_the_results": {"notes": ["The remaining notes are on the crystal's structure and ground state.", "The crystal's relaxation moved far from the starting structure.", "Without a U, the gap in r²SCAN of a compound with moments on an open d shell can be several times too narrow."]}, "run_times": {"this_property": ["Our DFT code, r²SCAN single point with density of states (42 atoms, 80 k-points, 504-point k-mesh for the density of states, spin-polarised): 6.2 min on 16 vCPUs (Intel Xeon)."]}}